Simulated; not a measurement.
{"subject": "Segregation of Al in place of Sc to the coincidence interface of Al3Sc(111) with N-terminated TiN(111)", "series": ["Guests in place of Sc at the coincidence interface of Al3Sc(111) with N-terminated TiN(111), in which the guest changes", "Al in place of Sc at the interfaces of Al3Sc (L12), in which the other material or the faces that meet changes"], "method": "Plane-wave PAW r²SCAN, at a cutoff of 510 eV, with no spin–orbit coupling, zero-point energy or entropy. The periodic cell has 156 sites and one guest for every 0.87 nm² of the interface, 10.0 Å from its images. Its size is fixed, and its second interface, whose atoms are held, is 13.0 Å away across the Al3Sc. The learned potential PET-MAD proposed forms at the interface from 20 starts. r²SCAN relaxed 2 of those forms, mostly the likeliest to be lowest. The perfect crystal, in a cell of 108 sites, was searched likewise. A guest beside a vacancy wasn't tried, and a large one may lie lower there. Nor was it tried on the sites of the TiN or inside that, where it may lie lower. Relaxations ran to 0.015 eV/Å, looser than the program's default, on 4 k-points with a Gaussian smearing of 0.25 eV. Each energy is a single point on 27 k-points, at a smearing of 0.15 eV, with a search for lower electronic states, extrapolated to no smearing. In those the program solves a few k-points and interpolates to the rest, which isn't its default, and the search's trials take a coarser mesh. The other cells' meshes are about as dense. The other methods are such single points on r²SCAN's lowest structures, scaled to their own volume of Al3Sc: PBEsol (480 eV, lengths × 0.9961) and RPBE (480 eV, lengths × 1.0128). Neighbours are an element's atoms up to 1.25 times as far as its nearest. A segregation energy is a form's energy less that of the guest's lowest form in the perfect crystal, so a negative one means that the interface binds it. Whether the guest would dissolve or precipitate isn't tested.", "known_errors": "In our tests on 6 cases at interfaces, twice the area moved the lowest segregation energy by 0.04 eV on average (8% of the mean size, and at most 0.11 eV), and the change in the work of separation by 0.07 eV on average (8% of the mean size, and at most 0.18 eV). Harder searches on other potentials found a form over 0.05 eV lower, in the bulk or at the interface, in none of 20 random cases, and on the faces in 4 of 20. None of those tests had a compound wire or SiO2. ", "lab_check": "Too few measurements could be compared to pass or fail our segregation energies at interfaces. Against the only one, a loosely measured enthalpy at Al's interface with Al₂O₃, r²SCAN bound the guest too weakly, by 57% of the measured size.", "clean_interface": {"method": "r²SCAN", "surface_cells_of_wire_and_partner": [1, 4], "angle_between_their_shortest_lattice_vectors_deg": 0.0, "wire_strain_percent": 0, "partner_principal_strains_percent": [-3.4, -3.4], "wire_thickness_A": 13.0, "partner_thickness_A": 8.8, "wire_atoms_in_a_full_layer": 12, "wire_atoms_added_at_the_interface": 0, "wires_outer_layers": [{"atoms": 12, "spacing_from_the_partners_first_layer_A": 1.15}], "pairs_across_the_interface": {"Al-N": {"shortest_A": 1.98, "within_2.3_A": {"pairs_per_nm2": 31.1, "mean_A": 1.98}}, "Al-Ti": {"shortest_A": 2.95, "within_3.37_A": {"pairs_per_nm2": 31.1, "mean_A": 2.96}}, "Sc-N": {"shortest_A": 2.16, "within_2.89_A": {"pairs_per_nm2": 10.4, "mean_A": 2.16}}, "Sc-Ti": {"shortest_A": 3.1, "within_3.96_A": {"pairs_per_nm2": 10.4, "mean_A": 3.1}}}, "work_of_separation_J_m2": 4.72, "work_of_parting_one_layer_within_the_wire_J_m2": 2.67, "found_by": "learned potentials' searches over translations and the number of the wire's formula units, with the lowest forms relaxed in r²SCAN. The orientation and termination were chosen, and the interface was kept sharp."}, "in_the_perfect_crystal": [{"form": "in place of Sc", "r²SCAN": {"site_without_the_guest": {"neighbours": "12 Al at a mean 2.89 Å", "Voronoi_volume_A3": 17.1}, "guest_to_neighbours_A": {"Al": [2.84, 2.84, 2.84, 2.84, 2.84, 2.84, 2.84, 2.84, 2.84, 2.84, 2.84, 2.85]}, "guest_Voronoi_volume_A3": 16.2, "largest_move_of_the_host_A": 0.05, "guest_Bader_charge_e": 0.2, "guest_Hirshfeld_moment_muB": 0.0}, "PBEsol": {"guest_Hirshfeld_moment_muB": 0.0}, "RPBE": {"guest_Hirshfeld_moment_muB": 0.0}}], "at_the_interface": [{"form": "in place of Sc, 0.7 Å from the plane (the tightest site)", "such_places_per_nm2": 3.46, "r²SCAN": {"site_without_the_guest": {"neighbours": "3 N at a mean 2.16 Å and 9 Al at a mean 2.88 Å", "Voronoi_volume_A3": 13.5}, "guest_to_neighbours_A": {"N": [1.96, 1.96, 1.96]}, "guest_Voronoi_volume_A3": 12.1, "largest_move_of_the_host_A": 0.12, "guest_Bader_charge_e": 1.77, "guest_Hirshfeld_moment_muB": 0.0, "segregation_energy_eV": -1.22}, "PBEsol": {"guest_Hirshfeld_moment_muB": 0.0}, "RPBE": {"guest_Hirshfeld_moment_muB": 0.0}}, {"form": "in place of Sc, 3.0 Å from the plane (the roomiest site)", "such_places_per_nm2": 3.46, "r²SCAN": {"site_without_the_guest": {"neighbours": "12 Al at a mean 2.91 Å and 6 N at a mean 4.36 Å", "Voronoi_volume_A3": 17.3}, "guest_to_neighbours_A": {"Al": [2.77, 2.77, 2.78, 2.85, 2.85, 2.85, 2.85, 2.86, 2.86, 2.99, 2.99, 2.99], "N": [3.71, 3.71, 3.71]}, "guest_Voronoi_volume_A3": 16.6, "largest_move_of_the_host_A": 0.09, "guest_Bader_charge_e": -0.19, "guest_Hirshfeld_moment_muB": 0.0, "segregation_energy_eV": -0.45}}], "lowest_form": {"segregation_energy_eV": {"r²SCAN": -1.22, "PBEsol": -1.1, "RPBE": -1.0}, "agreement": "The methods agree on the sign. In r²SCAN, PBEsol and RPBE the interface binds the guest. They span 0.22 eV, or 18% of the largest."}, "cohesion": {"method": "The cell is parted between its two materials by 13 Å of vacuum, with a dipole correction, and relaxed. The change in the work of separation is the guest's energy on the faces less that in its lowest form at the interface (Rice and Wang's measure), so a positive one strengthens it and a negative one embrittles it. This is ideal brittle parting, with no plasticity, and it matters only as far as the guest gathers there. r²SCAN relaxed 3 of the potential's forms on the faces. The two materials stay joined at the cell's second interface.", "lab_check": "This sort missed its lab check, of the sign of a guest's effect on adhesion. With the guest in the lowest form that counted on either face, r²SCAN (in some cases r²SCAN+rVV10) had the right sign in 12 of 13 cases where it lowers a measured adhesion, and in 6 of 11 where it raises one (3 of 11 before we found values on oxides' faces unsound, and stopped counting them). With the guest kept on the wire's face those were 9 of 13 and 9 of 11. Most of the measurements are loose, and a bare face can be far more reactive than a real one.", "doubts": ["Some of these results are doubtful; see the notes after them."], "with_the_guest_on_the_face_of_the_wire": {"form": "in place of Sc, in the outermost plane of the face of Al3Sc", "r²SCAN": {"site_without_the_guest": {"neighbours": "9 Al at a mean 2.88 Å"}, "guest_to_neighbours_A": {"Al": [2.85, 2.86, 2.86, 2.86, 2.87, 2.87, 2.96, 2.96, 2.96]}, "largest_move_of_the_host_A": 0.08, "guest_Bader_charge_e": 0.13, "guest_Hirshfeld_moment_muB": 0.0, "change_in_work_function_eV": -0.06, "segregation_energy_eV": -0.88}, "PBEsol": {"guest_Hirshfeld_moment_muB": 0.0}, "RPBE": {"guest_Hirshfeld_moment_muB": 0.0}, "change_in_work_of_separation_eV_per_guest": {"r²SCAN": 0.34, "PBEsol": 0.26, "RPBE": 0.36}}, "with_the_guest_on_the_face_of_the_other_material": {"form": "1.0 Å beyond the outermost plane of the face of TiN, with one Sc site left empty on the other face", "r²SCAN": {"site_without_the_guest": {"neighbours": "9 Al at a mean 2.88 Å"}, "guest_to_neighbours_A": {"N": [1.83, 1.83, 1.83]}, "largest_move_of_the_host_A": 0.23, "guest_Bader_charge_e": 2.19, "guest_Hirshfeld_moment_muB": 0.29, "change_in_work_function_eV": -1.76}, "PBEsol": {"guest_Hirshfeld_moment_muB": 0.19}, "RPBE": {"guest_Hirshfeld_moment_muB": 0.27}}, "notes_on_the_results": {"doubts": ["In r²SCAN, on the faces, the final single point has forces of up to 0.60 eV/Å, so the form may lie somewhat lower.", "The clean Al3Sc parts more easily within itself, so this isn't where the joint would break, and its own atoms may also gain by staying on the other face."]}}, "structure": {"about": "The lowest form at the interface, relaxed in r²SCAN, in Å, from the guest outwards. The interface is normal to z.", "cell": [[8.669, 5.005, 0.0], [-8.669, 5.005, 0.0], [2.89, -1.668, 21.847]], "atoms": "Al 0.00 0.00 0.00; N 1.42 0.82 1.07; N -1.42 0.82 1.07; N 0.00 -1.64 1.07; Al -1.48 2.45 -0.02; Al 1.48 2.45 -0.02; Al 2.86 0.05 -0.02; Al -2.87 0.05 -0.02; Al -1.39 -2.51 -0.02; Al 1.39 -2.51 -0.02; Al 0.00 1.63 -2.36; Al 1.41 -0.82 -2.36; Al -1.41 -0.82 -2.36; Ti 0.00 1.67 2.45; Ti -1.45 -0.84 2.45; Ti 1.45 -0.84 2.45; N -2.88 -1.66 0.97; N 2.88 -1.66 0.97; N 0.00 3.33 0.98; N 0.00 0.00 3.65; Ti -2.90 1.67 2.46; Ti 2.90 1.67 2.46; Ti 0.00 -3.35 2.46; Sc -2.93 1.69 -2.47; Sc 2.93 1.69 -2.46; Sc 0.00 -3.38 -2.47; N 4.29 0.85 1.12; N 2.88 3.29 1.12; N -4.29 0.85 1.12; N -1.41 -4.14 1.12; N 1.41 -4.14 1.12; N -1.44 2.50 3.66; N 1.44 2.50 3.66; N 2.89 -0.01 3.66; N -2.89 -0.01 3.66; N 1.45 -2.50 3.66; N -1.45 -2.50 3.66; Al -4.29 2.48 -0.01; Al 4.29 2.48 -0.01; Al 0.00 -4.96 -0.01; Al 1.43 4.14 -2.46; Al -1.43 4.14 -2.46; Al -4.30 -0.84 -2.46; Al -2.87 -3.32 -2.46; Al 4.31 -0.83 -2.46; Ti -4.34 -0.83 2.42; Ti 4.34 -0.83 2.42; Ti 2.89 -3.35 2.42; Al 1.44 0.83 -4.79; Al -1.44 0.83 -4.80; Al 0.00 -1.67 -4.80; Ti -1.44 0.83 4.91; Ti 1.44 0.83 4.91; Ti 0.00 -1.67 4.91; Sc 5.78 0.00 -0.19; Sc -5.78 0.00 -0.19; Sc 0.00 3.33 -4.80; Sc -2.88 -1.67 -4.80; Sc 2.88 -1.67 -4.80; Ti 0.00 3.34 4.91; Ti -2.89 -1.67 4.91; Ti 2.89 -1.67 4.91; N 5.79 -1.71 1.12; N 4.33 -2.50 3.66; N -4.33 -2.50 3.66; N 0.00 1.68 6.15; N -1.45 -0.84 6.15; N 1.45 -0.84 6.15; Ti 5.78 1.66 2.42; Al -5.80 1.69 -2.46; Al 2.89 3.33 -4.84; Al -2.89 3.33 -4.84; Al 4.33 0.84 -4.84; Al -4.33 0.84 -4.83; Al -1.44 -4.17 -4.84; Ti 2.88 3.33 4.90; Ti -4.33 0.83 4.90; Ti 4.33 0.83 4.90; Ti 1.45 -4.17 4.90; Ti -1.44 -4.17 4.90; N -5.78 0.00 3.64; N 5.78 0.00 3.65; N -2.89 1.67 6.17; N 2.89 1.66 6.17; N 0.00 -3.34 6.17; Sc 0.00 0.00 -7.17; Ti 0.00 0.00 7.36; N 1.44 4.17 6.15; N -4.33 -0.84 6.15; N 4.33 -0.84 6.15; N -2.89 -3.33 6.15; N 2.89 -3.33 6.15; Ti -7.22 -0.83 2.42; Ti 7.22 -0.83 2.42; Al 1.45 2.50 -7.18; Al -2.89 0.00 -7.18; Al 2.89 0.00 -7.18; Al -1.45 2.50 -7.18; Al 1.44 -2.51 -7.18; Al -1.44 -2.51 -7.18; Ti 5.79 -1.67 4.90; Ti -1.45 2.49 7.39; Ti 1.45 2.49 7.39; Ti -2.89 0.00 7.39; Ti 2.89 0.00 7.39; Ti -1.44 -2.51 7.39; Ti 1.44 -2.51 7.39; Al -7.23 0.83 -4.84; Al 4.33 2.50 -7.19; Al -4.33 2.50 -7.19; N -1.41 0.81 8.69; N 1.41 0.81 8.69; N 0.00 -1.64 8.69; Ti 4.33 2.49 7.39; Ti 0.00 -5.00 7.39; Ti 4.34 -2.51 7.39; Sc 5.78 0.00 -7.21; Sc -5.78 0.00 -7.21; Ti -5.78 0.00 7.36; Ti 5.78 0.00 7.36; N 8.67 -0.01 3.66; N 0.00 3.33 8.83; N -2.89 -1.67 8.83; N 2.89 -1.67 8.83; N 7.23 -0.84 6.15; Al 0.00 1.66 -9.55; Al -1.44 -0.83 -9.55; Al 1.44 -0.83 -9.55; N -4.36 0.81 8.69; N 4.36 0.81 8.69; N 1.48 -4.19 8.69; Al 0.00 1.61 9.82; Al -1.40 -0.81 9.82; Al 1.40 -0.81 9.82; Sc 2.89 1.66 -9.58; Sc -2.89 1.67 -9.58; Sc 0.00 -3.34 -9.58; Al 4.34 -0.83 -9.56; Al -1.45 4.17 -9.56; Al -4.34 -0.83 -9.56; Sc -2.89 1.66 10.01; Sc 2.89 1.66 10.01; Sc 0.00 -3.34 10.01; N -5.78 -1.64 8.69; N 5.78 -1.64 8.69; Al -4.38 -0.81 9.82; Al 4.38 -0.81 9.82; Al 2.89 -3.39 9.82; Al -8.67 0.00 -7.19; Al 5.78 1.66 -9.56; Al -5.78 1.66 -9.56; N 7.19 0.81 8.69; Al 5.78 1.61 9.82; Al -7.22 -0.83 -9.56; Al -7.18 -0.81 9.82; Al 7.18 -0.81 9.82"}, "run_times": ["relaxations with the learned potential PET-MAD, which propose the guest's sites, 3 runs (108 to 156 atoms): 78 to 95 s each on 16 vCPUs (AMD EPYC).", "r²SCAN relaxation, 11 runs (108 to 156 atoms): 79 to 438 s each on 8 vCPUs (AMD EPYC, Intel Xeon).", "r²SCAN single point, with a search for lower electronic states, in the DFT code, 2 runs (108 atoms): 291 to 355 s each on 8 vCPUs (AMD EPYC).", "PBEsol stresses of the perfect crystal, for its lattice, in the DFT code (4 atoms): 5 s on 16 vCPUs (AMD EPYC).", "PBEsol single point, with a search for lower electronic states, in the DFT code, 2 runs (108 atoms): 137 s each on 8 vCPUs (AMD EPYC).", "RPBE stresses of the perfect crystal, for its lattice, in the DFT code (4 atoms): 5 s on 16 vCPUs (AMD EPYC).", "RPBE single point, with a search for lower electronic states, in the DFT code, 2 runs (108 atoms): 143 to 166 s each on 8 vCPUs (AMD EPYC).", "r²SCAN single point, with a search for lower electronic states, in the DFT code, 4 runs (156 atoms): 594 to 1,067 s each on 16 vCPUs (AMD EPYC).", "PBEsol single point, with a search for lower electronic states, in the DFT code, 5 runs (156 atoms): 19 to 53 s each on one H200.", "RPBE single point, with a search for lower electronic states, in the DFT code, 5 runs (156 atoms): 24 to 43 s each on one H200.", "r²SCAN single point, with a search for lower electronic states, in the DFT code, 2 runs (156 atoms): 48 to 112 s each on one H200."]}